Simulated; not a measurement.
{"formula": "Cu2V3(P5TeO20)(PO4)", "space_group": "P1", "property": "band gap and magnetic moments under pressure", "method": {"name": "r²SCAN+U (U = 1 eV on V), from cells of slightly less and more volume with the shape and atoms relaxed, at 0 K", "program": "dft", "known_error": "In our tests of r²SCAN on nine mostly stiff crystals without moments, the gap's dE/d ln V was on average 1.0 eV from the measured one and its dE/dP 7 meV per GPa, though a soft crystal's error per GPa can be many times that, and those tests say nothing of a magnet's slopes."}, "notes": ["The slopes leave out spin–orbit coupling, which can change them.", "The remaining notes are on the crystal's structure and ground state.", "r²SCAN binds monovalent Cu in oxides too weakly against divalent Cu and the metal, by about 0.1 eV for each Cu atom in our test against measurement. So it makes Cu₂O unstable against CuO and Cu, though the real one is stable.", "r²SCAN+U can choose the wrong magnetic order, or give one to a crystal that really has none.", "With a U, an order of the d orbitals can distort a crystal far more than it really does."], "caution": "Some of these results are doubtful; see the notes after them.", "structure": {"cell": {"a": 8.363, "b": 8.368, "c": 8.422, "alpha": 117.81, "beta": 118.77, "gamma": 91.29}, "sites": [["Cu", "1a", 0, 0, 0], ["Cu", "1a", 0.4949, 0.4356, 0.9914], ["V", "1a", 0.139, 0.7688, 0.6829], ["V", "1a", 0.3401, 0.5864, 0.2589], ["V", "1a", 0.8407, 0.0876, 0.2868], ["P", "1a", 0.0643, 0.1746, 0.7818], ["P", "1a", 0.2405, 0.3923, 0.5032], ["P", "1a", 0.408, 0.9152, 0.1807], ["P", "1a", 0.5502, 0.9416, 0.7701], ["P", "1a", 0.7379, 0.4824, 0.4593], ["P", "1a", 0.9403, 0.6651, 0.1973], ["O", "1a", 0.0136, 0.644, 0.3895], ["O", "1a", 0.0853, 0.6255, 0.1343], ["O", "1a", 0.088, 0.1938, 0.3412], ["O", "1a", 0.1213, 0.9967, 0.6958], ["O", "1a", 0.1892, 0.5327, 0.6528], ["O", "1a", 0.2197, 0.9088, 0.9981], ["O", "1a", 0.2503, 0.351, 0.9591], ["O", "1a", 0.2929, 0.4503, 0.3866], ["O", "1a", 0.3947, 0.8543, 0.7784], ["O", "1a", 0.4021, 0.7193, 0.1428], ["O", "1a", 0.41, 0.0521, 0.3868], ["O", "1a", 0.4235, 0.3707, 0.6798], ["O", "1a", 0.5209, 0.8126, 0.5523], ["O", "1a", 0.5377, 0.1383, 0.8002], ["O", "1a", 0.5756, 0.5135, 0.2913], ["O", "1a", 0.5836, 0.9988, 0.202], ["O", "1a", 0.6582, 0.4338, 0.5679], ["O", "1a", 0.7404, 0.504, 0.0153], ["O", "1a", 0.7471, 0.9708, 0.9605], ["O", "1a", 0.7969, 0.3287, 0.3336], ["O", "1a", 0.9015, 0.6755, 0.6392], ["O", "1a", 0.9086, 0.8535, 0.2394], ["O", "1a", 0.9339, 0.1985, 0.5971], ["O", "1a", 0.9599, 0.1579, 0.8838], ["Te", "1a", 0.6317, 0.2648, 0.6778]], "relaxed_in": "r²SCAN+U (U = 1 eV on V)", "starting_structure": "a calculated one from the Materials Project"}, "values": {"gap_slope_with_pressure_meV_per_GPa": 4.2, "gap_slope_with_log_volume_eV": -0.36, "least_direct_gap_slope_with_log_volume_eV": -0.33, "log_moment_slope_with_log_volume": 0.03, "hydrostatic_bulk_modulus_GPa": 86.8}, "ground_state": {"method": "r²SCAN+U", "program": "dft", "energy_above_hull_meV_per_atom": 41, "band_gap_eV": 0.09, "band_gap_with_spin_orbit_eV": 0.09, "magnetic_order": "ferrimagnetic"}, "notes_on_the_results": {"notes": ["With 1% less and more volume (steps of 0.01 in ln V), and the shape and atoms relaxed, in the same magnetic order, the pressure changes by +0.88 and −0.85 GPa, which is a bulk modulus of 86.8 GPa. Each 1% of volume changes a by 0.25%, b by 0.41% and c by 0.55%, and the angles too.", "The r²SCAN+U gap changes by +4 meV when squeezed and by −3 meV when stretched, so dE/d ln V is −0.36 eV and dE/dP is 4.2 meV per GPa.", "The least direct gap changes by +4 meV when squeezed and by −3 meV when stretched, so its dE/d ln V is −0.33 eV and its dE/dP is 3.9 meV per GPa.", "The integral of the spin density's size, which is 0.19 μB per atom, changes by −0.01% when squeezed and by +0.05% when stretched, so d ln m/d ln V is 0.03. The net moment doesn't change.", "A slope of under 1 eV in the volume is within the method's error, so even its sign is unsure.", "The remaining notes are on the crystal's structure and ground state.", "The crystal's relaxation moved far from the starting structure.", "The crystal's relaxation began in space group R3 with 36 atoms in the primitive cell, and didn't keep that symmetry.", "The ground state's band edges weren't searched for again with spin–orbit coupling, so its gap with that may be too wide.", "The crystal has moments on Cu, which has no U, and in our tests on such compounds so narrow a gap in r²SCAN+U was typically a seventh of HSE06's."]}, "run_times": {"this_property": ["r²SCAN+U relaxation in a fixed cell, 9 runs (36 atoms, 6×6×6 k-mesh, spin-polarised): from 6.6 min (2 steps) to 16 min (8 steps) on 16 vCPUs, summing to 95 min.", "r²SCAN+U single point with band energies, 3 runs (36 atoms, 6×6×6 k-mesh, bands at 260 k-points, spin-polarised): 5.5 to 7.5 min each on 16 vCPUs (AMD EPYC), summing to 21 min.", "Together these used 31 vCPU-hours."]}}